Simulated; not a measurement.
{"formula": "Tl2PbNpCl8", "space_group": "P2/m", "property": "electric field gradients and quadrupole couplings", "method": {"name": "r²SCAN+U (U = 1 eV on Np)", "program": "dft", "known_error": "In our tests on 74 crystals, none a known magnet or with a U, 83 quadrupole couplings lay typically 10% from the measured ones, but small ones can be far off, and in four salts with nearly degenerate d orbitals Fe's Mössbauer splittings were mostly 1.6 to 3 times too large."}, "notes": ["The gradients are for atoms at rest. Vzz is the tensor's principal value of largest size. A coupling is the size of eQVzz/h, for the isotope's tabulated quadrupole moment Q (Stone, IAEA, INDC(NDS)-0833, 2021). A site's number counts its element's sites in the structure's order.", "Spin–orbit coupling is left out, which can move the gradients at and beside Tl, Pb and Np. In our tests it moved some heavy elements' by next to nothing, and Bi's in Bi₂Se₃ by over half.", "We haven't compared a gradient at Tl and Pb with measurement, so the known error doesn't cover it.", "The gradients are those of the magnetic state, whose order, uneven filling of the orbitals or slight distortion can give a site a gradient or an asymmetry that the structure's symmetry forbids. Where it makes a site's atoms differ, the largest is given. An NQR line leaves out the hyperfine field of that order, which would split it.", "The remaining notes are on the crystal's structure and ground state.", "The ground state's moments on neptunium are the spins alone, without the orbital moments that spin–orbit coupling brings. The real moments on neptunium, and their order, may be quite different, or they may vanish.", "r²SCAN+U can choose the wrong magnetic order, or give one to a crystal that really has none."], "caution": "The crystal's structure or ground state is in some doubt; see the notes after the results.", "values": {"sites": {"Tl": {"Vzz_1e21_V_per_m2": 13.4, "asymmetry": 0.01}, "Pb": {"Vzz_1e21_V_per_m2": -27.2, "asymmetry": 0.51}, "Np": {"Vzz_1e21_V_per_m2": null}, "Cl1": {"Vzz_1e21_V_per_m2": 6.7, "asymmetry": 0.45, "Vzz_axis": "towards a neighbouring Pb", "isotope": "35Cl", "quadrupole_coupling_size_MHz": 13.2, "highest_NQR_line_MHz": 6.84}, "Cl2": {"Vzz_1e21_V_per_m2": 5.75, "asymmetry": 0.22, "Vzz_axis": "towards a neighbouring Np", "isotope": "35Cl", "quadrupole_coupling_size_MHz": 11.4, "highest_NQR_line_MHz": 5.72}, "Cl3": {"Vzz_1e21_V_per_m2": -6.5, "asymmetry": 0.39, "Vzz_axis": "at 88° to its shortest bond (to Np)", "isotope": "35Cl", "quadrupole_coupling_size_MHz": 12.8, "highest_NQR_line_MHz": 6.58}}}, "structure": {"cell": {"a": 7.26, "b": 8.675, "c": 6.672, "beta": 93.44}, "sites": [["Tl", "2i", 0, 0.2486, 0], ["Pb", "1g", 0.5, 0, 0.5], ["Np", "1h", 0.5, 0.5, 0.5], ["Cl", "2m", 0.2588, 0, 0.1523], ["Cl", "2n", 0.3099, 0.5, 0.1633], ["Cl", "4o", 0.2884, 0.275, 0.6274]], "relaxed_in": "r²SCAN+U (U = 1 eV on Np)", "starting_structure": "a calculated one from the Alexandria database"}, "ground_state": {"method": "r²SCAN+U", "program": "dft", "energy_above_hull_meV_per_atom": 62, "magnetic_order": "ferromagnetic", "kind_of_order_is_decided_in_this_method": false}, "notes_on_the_results": {"notes": ["In 10²¹ V/m², Vzz comes out as +17.1 (asymmetry 0.68) at Np. That isn't given as a value, since the f shell may be partly filled, and this calculation can't be relied on for which of its orbitals are filled.", "By Löwdin's projections, Cl1's p orbital along the axis of Vzz holds 1.73 electrons, and the two across it 1.88 each on average; Cl2's p orbital along the axis of Vzz holds 1.69 electrons, and the two across it 1.83 each on average; Cl3's p orbital along the axis of Vzz holds 1.88 electrons, and the two across it 1.75 each on average. These counts move charge from anions to cations, so they compare only between sites with like neighbours, and to about 0.03 electron. In our tests an imbalance of under 0.2 electron followed the gradient poorly.", "The remaining notes are on the crystal's structure and ground state.", "The magnetic order is undecided, since the lowest states are too close to rank with confidence.", "The gap depends on the order: in r²SCAN+U and on the same k-points, another state, with opposed spins and no net moment, has a gap that is 0.06 eV wider.", "The electrons with a U may settle in several states, and this is the lowest that a search found in this cell."]}, "run_times": {"this_property": ["r²SCAN+U single point with electric field gradients (12 atoms, 96 k-points, spin-polarised): 62 s on 16 vCPUs (Intel Xeon).", "r²SCAN+U single point (12 atoms, 96 k-points, spin-polarised): 70 s on 16 vCPUs (Intel Xeon).", "Together these used 35 vCPU-minutes."]}}